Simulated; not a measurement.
{"formula": "VMo2B2", "space_group": "P4/mbm", "property": "optical response and colour of a metal", "method": {"name": "r²SCAN", "program": "dft", "known_error": "In our tests on 21 metals, its reflectance near 633 nm missed the measured one by 4 percentage points in the median, but by 19 to 28 in copper, TiN and AuAl₂, and in an earlier test by 38 in VN."}, "notes": ["The spectrum is that of independent particles, without local fields or spin–orbit coupling. The free electrons' damping isn't calculated, but taken as 0.1 eV. The transitions between bands are smeared by 0.1 eV, and their lifetimes, which would smooth peaks and dips, are left out.", "A reflectance is a flat surface's at normal incidence, and the colour is that of its mirror reflection in daylight. They and ε are means over polarisations. The film is free-standing and has that mean ε, and the sunlight is AM1.5G. The sphere is far smaller than the wavelength, and a value for a range is a mean over photon energy.", "The lowest plasmon is taken as the first energy at which ε₁ rises through zero with an ε₂ under 2, or under 5 if that zero is sharp."], "structure": {"cell": {"a": 5.877, "c": 3.122}, "sites": [["V", "2a", 0, 0, 0], ["Mo", "4h", 0.1783, 0.6783, 0.5], ["B", "4g", 0.3872, 0.8872, 0]], "relaxed_in": "r²SCAN", "starting_structure": "a calculated one from the Open Quantum Materials Database"}, "values": {"unscreened_plasma_energy_of_free_electrons_eV": 4.58, "least_unscreened_plasma_energy_over_polarisations_eV": 3.42, "polarisation_of_plasmon_and_onset": "across c", "lowest_plasmon_eV": null, "interband_onset_eV": null, "reflectance_percent": {"450 nm": 50, "550 nm": 57, "633 nm": 58, "650 nm": 58}, "permittivity_at_633_nm": {"ε1": 2.2, "ε2": 28}, "interband_ε2": {"0.5 eV": 75, "0.75 eV": 49, "1 eV": 44, "1.25 eV": 39, "1.5 eV": 32, "2 eV": 27, "3 eV": 18, "5 eV": 14}, "colour_CIELAB": {"L*": 80, "a*": 0, "b*": 6, "C*": 6}, "sunlight_absorbed_by_an_opaque_piece_percent": 39, "daylight_through_a_10_nm_film_percent": 18, "width_of_hyperbolic_range_eV": 0.0, "absorption_of_a_small_sphere_in_water_um2_per_um3": {"400 to 700 nm": 12, "700 to 1350 nm": 4.2}, "mean_interband_ε2_from_800_to_2500_nm": 45}, "ground_state": {"method": "r²SCAN", "program": "dft", "energy_above_hull_meV_per_atom": 0, "magnetic_order": "none"}, "notes_on_the_results": {"notes": ["The free electrons' plasma energy is 4.58 eV (5.1 across c and 3.4 along c). The plasmon is given for light polarised across c, where the crystal conducts best. That polarisation's ε₁ first rises through zero at 1.06 eV, but with an ε₂ of 35 that is too damped to count as a plasmon. That polarisation has no plasmon up to 24 eV.", "For light polarised across c, the ε₂ of the transitions between bands is already over 1 at 0.3 eV, the lowest energy that is looked at, so no onset is given.", "At 633 nm, by axis, ε is 3.5 + 29i across c and −0.21 + 25i along c.", "The absorption of a small sphere of it in water has no strong, clear peak between 0.5 and 5 eV, but rises to 36 μm² per μm³ by 5 eV. The sphere's plasmon needs ε₁ near −3.5 and a small ε₂.", "From 4.16 eV to 5.35 eV, ε₁ is negative for one polarisation and positive for another, and that is the widest of several such stretches. But to count as hyperbolic it has to be larger in size than ε₂ in both, and no such range is 0.05 eV wide. Within that stretch it comes nearest at 5.17 eV, where ε is −2.3 + 14i across c and 2.8 + 17i along c."]}, "run_times": {"this_property": ["r²SCAN single point with independent-particle optics (10 atoms, 576 k-points, 67 empty bands): 12 min on 4 vCPUs (AMD EPYC)."]}}